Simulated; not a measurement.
{"formula": "TbPO4", "space_group": "I4_1/amd", "property": "point defect", "of": {"defect": "Hf on Tb's site"}, "method": {"name": "HSE06 supercell at one k-point, with the atoms held where r²SCAN left them after a search in PBEsol, and corrected for its size", "program": "VASP 6.6.1, with our DFT code for the band gap and the permittivities, and pydefect 0.10.1 for the correction"}, "notes": ["Charges from +1 to −1 were calculated, in a supercell of 72 atoms whose images lie 9.8 Å apart. There, at one mean-value k-point, away from Γ, VASP relaxed twelve defect structures with PBEsol, and then, with r²SCAN, the best at each charge that the defect held. A relaxation stops, often at its first step in the second functional, once it is predicted to gain under 4 meV more in the first or 8 meV in the second, and that gain is counted. One that runs out of steps may have up to 50 meV left. The size correction (after Kumagai and Oba) uses a static permittivity of 8.1 to 9.1 by axis.", "Where Hf has a partly filled d or f shell, its levels are less sure, since its structures and spins come from semilocal functionals, and a hybrid too can misplace such a shell.", "Each charge's spin was chosen at a k-point that splits degenerate levels, and in PBEsol unless another came close there, so a higher one may be the true one. Only the nearest neighbours are listed, so longer bonds may be left out.", "Spin–orbit coupling is left out, though it is strong in the 5d shell of Hf, so any level or spin that involves that shell is less sure.", "The remaining notes are on the crystal's structure and ground state.", "Tb is calculated as trivalent, with its 4f electrons held in the core, so their moment and levels are left out. Its PAW file is pslibrary's, regenerated with an added f projector that was set by agreement with VASP.", "Tb's filled 4f level can really lie above the anions' bands, and narrow the gap greatly.", "The gap in r²SCAN is usually too narrow, unless a real 4f level lies inside it."], "caution": "Some of these results are doubtful; see the notes after them.", "structure": {"origin_choice": 2, "cell": {"a": 6.925, "c": 6.044}, "sites": [["Tb", "4a", 0, 0.75, 0.125], ["P", "4b", 0, 0.25, 0.375], ["O", "16h", 0, 0.0757, 0.2164]], "relaxed_in": "r²SCAN", "starting_structure": "a measured one from the Crystallography Open Database"}, "values": {"host_band_gap_eV": 7.88, "stable_charges": [1, 0, -1], "transition_levels": [{"charges": "+1/0", "above_valence_band_eV": 5.8, "below_conduction_band_eV": 2.08}, {"charges": "0/-1", "above_valence_band_eV": 7.45, "below_conduction_band_eV": 0.43}]}, "ground_state": {"method": "r²SCAN", "program": "our DFT code", "energy_above_hull_meV_per_atom": 0, "magnetic_order_without_4f_moments": "none"}, "notes_on_the_results": {"notes": ["VASP then ran HSE06 on three of the defect's structures and on the perfect cell, with the atoms held. Those are the states that were stable in r²SCAN or might become so, with any other spin that lay lowest in PBEsol but that neither of the two could hold, and the hybrid hasn't tested any other charge. The valence-band top is the perfect cell's highest level, moved by r²SCAN's step from its k-point to the true top, and the gap of 7.9 eV is HSE06's by our DFT code. The 4f electrons of Tb are held in the core, so any band edge, level or trapping that they would bring is left out.", "As the Fermi level rises through the gap, the defect's charge goes from +1 to 0, then −1. (+1/0) lies 5.80 eV above the valence-band top and 2.08 eV below the conduction-band bottom. (0/−1) lies 7.45 eV above the valence-band top and 0.43 eV below the conduction-band bottom.", "Counting from the valence-band top, the study from r²SCAN's energies, in the same gap, has (+1/0) at 5.91 eV; (0/−1) at 7.40 eV.", "At a charge of +1, it has 8 O at 2.19 to 2.25 Å, where Tb had 8 O at 2.32 to 2.39 Å. At a charge of 0, with one unpaired electron and 97% of the atoms' spin on one Hf, it has 8 O at 2.28 to 2.31 Å, where Tb had 8 O at 2.32 to 2.39 Å. At a charge of −1, with two unpaired electrons and 73% of the atoms' spin on one Hf, it has 7 O at 2.19 to 2.50 Å, where Tb had 8 O at 2.32 to 2.39 Å (of which 1 O is now 2.76 Å away), and lies 0.4 Å off the site.", "In the study in r²SCAN, the last electron at a charge of −1 is bound hardly more deeply, if at all, than one that traps itself in the perfect crystal, which gains 0.48 eV with its self-interaction avoided. So it may belong or pass to the host, and that charge may not be stable. HSE06 often makes so wide a gap too narrow, by a few tenths of an eV or, in the widest, by over 2 eV, so levels may lie further from one edge or both than is given, and one just inside the true gap may be missed.", "The remaining notes are on the crystal's structure and ground state.", "Only estimates put some other structures of this formula higher, so one may still be lower. They rest partly on a stored DFT result in VASP's r²SCAN, shifted by a fit to the scale of our DFT code's r²SCAN, and partly on a structure that a learned potential relaxed, and DFT didn't."], "on_the_method": {"known_error": "Twenty donors' levels were 0.13 eV from measured ones on average, but the eight deeper than 0.1 eV were 0.3 off and the worst 1.2."}}, "run_times": {"this_property": ["Our DFT code, r²SCAN single point (12 atoms, 4×4×4 k-mesh): 8 s on 4 vCPUs (Intel Xeon).", "Our DFT code, HSE06 single point with band energies (12 atoms, 32 k-points, bands at 2 k-points): 18 s on 16 vCPUs (Intel Xeon).", "Our DFT code, r²SCAN single point with band energies (12 atoms, 5×5×5 k-mesh, bands at 4 k-points): 9 s on 4 vCPUs (Intel Xeon).", "Our DFT code, r²SCAN DFPT Γ-point phonons, permittivity and Born charges with their ground state (12 atoms, 4×4×4 k-mesh): 43 s on 16 vCPUs (AMD EPYC).", "pydefect, finite-size charge corrections, 13 runs: 2 to 3 s each on 4 vCPUs, summing to 30 s.", "Its runs, timed or not, include those on the perfect crystal, and the semilocal search for the defect's structures."]}}